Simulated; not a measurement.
{"material": "RhO₂ on 4H-SiC(0001)", "family": "contacts to silicon carbide", "design": {"semiconductor": "4H-SiC", "face": "(0001)", "contact": "RhO2"}, "name": "RhO₂ on 4H-SiC(0001)", "semiconductor": "4H-SiC", "semiconductor_face": "(0001)", "contact": "RhO2", "contact_structure": "relaxed from COD 1538934", "contact_space_group": "P4_2/mnm", "spin": "none, so any magnetic order is left out", "terminating_element": null, "segregated_element": null, "method": "Periodic cells of alternating semiconductor and contact, each with two interfaces and its own orientation of the contact, which takes the strain. The learned potential PET-MAD chose each cell's endings and arrangement. Our DFT code then relaxed all but the semiconductor's middle in r²SCAN (PAW, 480 eV). A barrier joins r²SCAN's Fermi level to the bulk's HSE06 band edges through the electrostatic potential in that middle, with spin–orbit coupling in the valence edge. It is the named face's, and the interface energy is the mean of that face's and the opposite one's. The interface energy is against the bulk semiconductor and the strained contact, whose strain energy is the learned potential's, at the chemical potentials given, which are in the middle of any range that is left free, and against the pure element for any added atoms. That with no reservoir has each cell at the potentials that favour it least, of those that the two crystals allow. A relaxation has settled once its forces are under 0.12 eV/Å and the next step promises under 0.03 eV, or once they are under 0.35 eV/Å and two steps have gained under 0.03 eV.", "check_against_measurements": {"summary": "This method failed its comparison with measurements on such contacts. Against 8 published barriers of cleanly laid or reacted contacts on bare 6H-SiC, it was 0.39 eV off (root mean square), and 0.18 eV too high on average. Seven more, on oxygen-covered 3C-SiC, were 0.71 eV too low. Over all 15, the difference between two contacts was 0.51 eV off, which is worse than the 0.41 eV of predicting none, and had the right sign in only 12 of 23 pairs that differ by 0.2 eV or more. Most compounds, and interface energies, are unchecked. The calculated gaps are 0.11 to 0.14 eV under the measured ones in Hara's thesis (Kyoto University). So these values are this method's, and aren't known to be a real contact's.", "properties": {}}, "notes": ["on this polar face the barrier is rough, as the potential's slope in the semiconductor's middle is followed in a straight line to the face", "every interface is clean and at 0 K; the search lets the outer 3 to 4 Å of each crystal mix, which for a reactive metal can take up most or all of the contact, as that may be only 11 Å thick", "the search is short and can miss the lowest arrangement, and the barriers have no image lowering or band bending", "the k-mesh is shifted to leave out the zone's centre, so states at a band's very edge aren't sampled; a negative barrier means that the Fermi level lies in the band, and its size is rough", "VASP supplied the band edges' small steps from the k-mesh to the true extrema, and the spin–orbit shift", "the search could add or remove outer atoms, so the element that meets the contact needn't be the one that usually ends this face"], "caution": "Some of these results are doubtful; see the notes after them.", "electron_barrier_eV": 1.64, "hole_barrier_eV": 1.49, "hse06_band_gap_eV": 3.14, "interface_energy_J_per_m2": -5.02, "interface_energy_with_no_reservoir_J_per_m2": -3.63, "values_are": "means over the cells", "cells_without_a_result": 0, "barrier_standard_error_eV": 0.27, "barrier_standard_error_is": "from the 0.27 eV by which such a contact's cells usually scatter", "chemical_potentials_against_the_elements_eV": {"Si": -0.36, "C": -0.36, "Rh": -1.43, "O": -0.71}, "cells": [{"contact_face": "(101)", "contact_strains_percent": [2.9, -2.2], "area_angstrom2": 49.2, "formula": "C48O40Rh16Si56", "electron_barrier_eV": 1.64, "hole_barrier_eV": 1.49, "interface_energy_J_per_m2": -5.02, "rough_electron_barrier_at_the_opposite_face_eV": 2.17, "k_mesh": [6, 4, 1], "largest_force_eV_per_angstrom": 0.137, "relaxation_settled": true, "thickest_mixed_layer_angstrom": 4.3, "contact_atoms": 56, "contact_atoms_over_3.6_angstrom_from_the_semiconductors": 22, "structure_from_the_learned_potential": {"lattice_angstrom": [[0.0, 5.327, 0.0], [-9.227, 0.0, 0.0], [0.959, 2.736, 35.509]], "species": ["Rh", "Rh", "Si", "Rh", "O", "Rh", "O", "O", "O", "O", "Si", "O", "O", "O", "O", "O", "O", "O", "Si", "Si", "Si", "Si", "O", "C", "C", "C", "C", "C", "C", "Si", "Si", "Si", "Si", "Si", "Si", "C", "C", "C", "C", "C", "C", "Si", "Si", "Si", "Si", "Si", "Si", "C", "C", "C", "C", "C", "C", "Si", "Si", "Si", "Si", "Si", "Si", "C", "C", "C", "C", "C", "C", "Si", "Si", "Si", "Si", "Si", "Si", "C", "C", "C", "C", "C", "C", "Si", "Si", "Si", "Si", "Si", "Si", "C", "C", "C", "C", "C", "C", "Si", "Si", "Si", "Si", "Si", "Si", "C", "C", "C", "C", "C", "C", "Si", "Si", "Si", "Si", "Si", "Si", "C", "C", "C", "C", "C", "C", "Si", "Si", "Si", "Si", "Si", "Si", "O", "O", "O", "O", "O", "O", "Si", "Si", "O", "O", "O", "Rh", "Rh", "Rh", "Rh", "O", "O", "O", "O", "O", "O", "Rh", "Rh", "Rh", "Rh", "O", "O", "O", "O", "O", "O", "O", "O", "Rh", "Rh", "Rh", "Rh", "O", "O", "O", "O"], "cartesian_positions_angstrom": [[-6.764, 4.514, -13.956], [-4.173, 3.655, -13.606], [-0.189, 0.866, -13.549], [-4.555, 0.973, -13.384], [-1.727, 0.372, -13.378], [-0.99, 3.802, -13.234], [-6.396, 1.104, -13.926], [-8.492, 4.952, -13.018], [-2.662, 3.032, -12.859], [-9.031, 2.136, -12.56], [-8.688, 2.361, -10.935], [-7.777, 3.687, -10.748], [-7.712, 1.15, -10.428], [-5.276, 3.126, -10.417], [-5.252, 0.404, -10.469], [-0.925, 2.696, -10.298], [-2.979, 4.404, -10.356], [-0.514, 5.218, -10.169], [-8.152, 4.996, -9.848], [-4.491, 4.43, -9.818], [-1.556, 4.088, -9.684], [-5.154, 1.764, -9.555], [-3.519, 1.761, -9.175], [-7.716, 4.518, -8.024], [-4.588, 4.447, -7.924], [-6.045, 1.773, -7.905], [-1.564, 4.357, -7.854], [-3.12, 1.746, -7.763], [-9.19, 1.78, -7.72], [-6.168, 3.581, -7.357], [-1.48, 0.877, -7.317], [-7.671, 0.935, -7.298], [-9.212, 3.519, -7.269], [-3.082, 3.538, -7.18], [-4.606, 0.842, -7.105], [-9.217, 3.582, -5.35], [-1.556, 0.883, -5.37], [-6.164, 3.557, -5.412], [-7.656, 0.888, -5.364], [-3.088, 3.547, -5.315], [-4.622, 0.864, -5.273], [-7.686, 4.452, -4.739], [-9.223, 1.78, -4.772], [-4.632, 4.416, -4.709], [-6.163, 1.784, -4.727], [-1.532, 4.45, -4.73], [-3.066, 1.762, -4.71], [-7.69, 4.44, -2.836], [-9.227, 1.776, -2.836], [-4.614, 4.44, -2.836], [-6.152, 1.776, -2.836], [-1.538, 4.44, -2.836], [-3.076, 1.776, -2.836], [-6.152, 5.327, -2.205], [-7.69, 2.664, -2.205], [-3.076, 5.327, -2.205], [-4.614, 2.664, -2.205], [0.0, 0.0, -2.205], [-1.538, 2.664, -2.205], [-6.152, 5.327, -0.312], [-7.69, 2.664, -0.312], [-3.076, 5.327, -0.312], [-4.614, 2.664, -0.312], [0.0, 0.0, -0.312], [-1.538, 2.664, -0.312], [-7.69, 4.44, 0.312], [-9.227, 1.776, 0.312], [-4.614, 4.44, 0.312], [-6.152, 1.776, 0.312], [-1.538, 4.44, 0.312], [-3.076, 1.776, 0.312], [-7.69, 4.44, 2.199], [-9.227, 1.776, 2.199], [-4.614, 4.44, 2.199], [-6.152, 1.776, 2.199], [-1.538, 4.44, 2.199], [-3.076, 1.776, 2.199], [-9.227, 3.552, 2.83], [-1.538, 0.888, 2.83], [-6.152, 3.552, 2.83], [-7.69, 0.888, 2.83], [-3.076, 3.552, 2.83], [-4.614, 0.888, 2.83], [-9.225, 3.555, 4.723], [-1.539, 0.891, 4.729], [-6.151, 3.55, 4.726], [-7.687, 0.889, 4.729], [-3.077, 3.553, 4.725], [-4.613, 0.888, 4.732], [-7.686, 4.439, 5.349], [-9.226, 1.78, 5.343], [-4.617, 4.436, 5.349], [-6.149, 1.776, 5.354], [-1.537, 4.438, 5.341], [-3.077, 1.783, 5.353], [-1.536, 4.433, 7.228], [-9.227, 1.781, 7.231], [-7.684, 4.442, 7.241], [-4.618, 4.434, 7.242], [-3.079, 1.792, 7.252], [-6.148, 1.775, 7.252], [-3.076, 5.33, 7.836], [-9.23, 5.333, 7.848], [-1.526, 2.663, 7.883], [-7.69, 2.661, 7.87], [-6.145, 5.33, 7.882], [-4.626, 2.667, 7.903], [-3.073, 0.011, 9.69], [-9.232, 0.005, 9.721], [-7.693, 2.656, 9.758], [-1.514, 2.662, 9.814], [-6.142, 5.329, 9.787], [-4.634, 2.672, 9.85], [-1.537, 4.462, 10.331], [-3.069, 1.775, 10.354], [-7.706, 4.427, 10.329], [-4.583, 4.47, 10.397], [-9.193, 1.748, 10.433], [-6.194, 1.768, 10.455], [-1.705, 4.593, 11.966], [-7.798, 4.532, 11.95], [-3.05, 1.598, 12.003], [-8.996, 1.586, 12.063], [-4.324, 4.602, 12.035], [-6.46, 1.658, 12.091], [-2.996, 0.063, 12.605], [-7.736, 0.632, 12.818], [-6.394, 0.013, 13.817], [-2.77, 0.2, 14.193], [-8.703, 0.284, 14.149], [-5.808, 1.782, 14.381], [-1.092, 1.491, 14.522], [-7.426, 3.839, 14.61], [-2.602, 3.353, 14.662], [-9.04, 2.892, 15.158], [-4.414, 3.03, 15.101], [-5.852, 1.338, 16.262], [-1.205, 1.226, 16.396], [-6.677, 3.98, 16.362], [-2.01, 3.953, 16.384], [-7.37, 0.33, 17.044], [-2.782, 0.306, 17.07], [-0.462, 2.951, 17.084], [-5.077, 3.007, 17.0], [-8.149, 2.004, 17.724], [-3.482, 2.065, 17.646], [-8.935, 4.689, 17.708], [-4.39, 4.752, 17.694], [-5.807, 3.029, 18.818], [-1.178, 3.048, 18.926], [-6.661, 0.348, 18.893], [-2.067, 0.373, 18.899], [-7.303, 2.058, 19.568], [-2.781, 2.119, 19.526], [-0.456, 4.815, 19.523], [-5.06, 4.658, 19.571], [-8.096, 3.848, 20.398], [-3.385, 3.822, 20.227], [-8.88, 1.124, 20.315], [-4.384, 1.121, 20.348]]}, "structure_relaxed_in_r2scan": {"lattice_angstrom": [[0.0, 5.327, 0.0], [-9.227, 0.0, 0.0], [0.984, 2.809, 35.314]], "species": ["Rh", "Rh", "Si", "Rh", "O", "Rh", "O", "O", "O", "O", "Si", "O", "O", "O", "O", "O", "O", "O", "Si", "Si", "Si", "Si", "O", "C", "C", "C", "C", "C", "C", "Si", "Si", "Si", "Si", "Si", "Si", "C", "C", "C", "C", "C", "C", "Si", "Si", "Si", "Si", "Si", "Si", "C", "C", "C", "C", "C", "C", "Si", "Si", "Si", "Si", "Si", "Si", "C", "C", "C", "C", "C", "C", "Si", "Si", "Si", "Si", "Si", "Si", "C", "C", "C", "C", "C", "C", "Si", "Si", "Si", "Si", "Si", "Si", "C", "C", "C", "C", "C", "C", "Si", "Si", "Si", "Si", "Si", "Si", "C", "C", "C", "C", "C", "C", "Si", "Si", "Si", "Si", "Si", "Si", "C", "C", "C", "C", "C", "C", "Si", "Si", "Si", "Si", "Si", "Si", "O", "O", "O", "O", "O", "O", "Si", "Si", "O", "O", "O", "Rh", "Rh", "Rh", "Rh", "O", "O", "O", "O", "O", "O", "Rh", "Rh", "Rh", "Rh", "O", "O", "O", "O", "O", "O", "O", "O", "Rh", "Rh", "Rh", "Rh", "O", "O", "O", "O"], "cartesian_positions_angstrom": [[-6.852, 4.432, -13.792], [-4.306, 3.535, -13.463], [-0.273, 0.746, -13.442], [-4.591, 0.873, -13.201], [-1.803, 0.219, -13.264], [-1.057, 3.67, -13.13], [-6.443, 1.013, -13.741], [-8.574, 4.841, -12.9], [-2.729, 2.775, -12.962], [-9.09, 2.028, -12.489], [-8.697, 2.295, -10.878], [-7.774, 3.615, -10.716], [-7.693, 1.094, -10.406], [-5.258, 3.141, -10.435], [-5.201, 0.424, -10.52], [-0.933, 2.694, -10.262], [-2.971, 4.398, -10.369], [-0.496, 5.198, -10.173], [-8.138, 4.937, -9.831], [-4.48, 4.442, -9.812], [-1.561, 4.1, -9.664], [-5.148, 1.773, -9.572], [-3.507, 1.774, -9.173], [-7.716, 4.515, -8.011], [-4.589, 4.447, -7.927], [-6.042, 1.77, -7.928], [-1.566, 4.37, -7.849], [-3.12, 1.755, -7.76], [-9.192, 1.786, -7.731], [-6.164, 3.571, -7.356], [-1.493, 0.88, -7.307], [-7.661, 0.935, -7.301], [-9.217, 3.535, -7.257], [-3.084, 3.543, -7.178], [-4.605, 0.845, -7.116], [-9.219, 3.58, -5.346], [-1.554, 0.888, -5.369], [-6.162, 3.557, -5.413], [-7.662, 0.89, -5.37], [-3.086, 3.551, -5.314], [-4.625, 0.862, -5.282], [-7.684, 4.452, -4.736], [-9.222, 1.781, -4.761], [-4.631, 4.418, -4.707], [-6.162, 1.783, -4.727], [-1.536, 4.454, -4.723], [-3.073, 1.766, -4.712], [-7.69, 4.44, -2.836], [-9.227, 1.776, -2.836], [-4.614, 4.44, -2.836], [-6.152, 1.776, -2.836], [-1.538, 4.44, -2.836], [-3.076, 1.776, -2.836], [-6.152, 5.327, -2.205], [-7.69, 2.664, -2.205], [-3.076, 5.327, -2.205], [-4.614, 2.664, -2.205], [0.0, 0.0, -2.205], [-1.538, 2.664, -2.205], [-6.152, 5.327, -0.312], [-7.69, 2.664, -0.312], [-3.076, 5.327, -0.312], [-4.614, 2.664, -0.312], [0.0, 0.0, -0.312], [-1.538, 2.664, -0.312], [-7.69, 4.44, 0.312], [-9.227, 1.776, 0.312], [-4.614, 4.44, 0.312], [-6.152, 1.776, 0.312], [-1.538, 4.44, 0.312], [-3.076, 1.776, 0.312], [-7.69, 4.44, 2.199], [-9.227, 1.776, 2.199], [-4.614, 4.44, 2.199], [-6.152, 1.776, 2.199], [-1.538, 4.44, 2.199], [-3.076, 1.776, 2.199], [-9.227, 3.552, 2.83], [-1.538, 0.888, 2.83], [-6.152, 3.552, 2.83], [-7.69, 0.888, 2.83], [-3.076, 3.552, 2.83], [-4.614, 0.888, 2.83], [-9.227, 3.553, 4.723], [-1.539, 0.889, 4.729], [-6.151, 3.549, 4.725], [-7.688, 0.887, 4.728], [-3.078, 3.55, 4.723], [-4.615, 0.885, 4.731], [-7.687, 4.438, 5.346], [-9.227, 1.778, 5.343], [-4.616, 4.434, 5.347], [-6.151, 1.775, 5.352], [-1.539, 4.436, 5.34], [-3.078, 1.78, 5.35], [-1.538, 4.43, 7.225], [-9.228, 1.777, 7.23], [-7.686, 4.438, 7.237], [-4.616, 4.431, 7.237], [-3.079, 1.787, 7.247], [-6.148, 1.772, 7.248], [-3.076, 5.327, 7.835], [-9.231, 5.328, 7.848], [-1.527, 2.659, 7.88], [-7.691, 2.659, 7.866], [-6.146, 5.324, 7.877], [-4.625, 2.664, 7.896], [-3.075, 0.005, 9.69], [-9.232, -0.002, 9.724], [-7.694, 2.655, 9.755], [-1.517, 2.654, 9.812], [-6.145, 5.322, 9.782], [-4.636, 2.666, 9.84], [-1.538, 4.452, 10.324], [-3.074, 1.772, 10.342], [-7.707, 4.422, 10.33], [-4.588, 4.461, 10.385], [-9.196, 1.746, 10.425], [-6.193, 1.766, 10.434], [-1.708, 4.586, 11.961], [-7.78, 4.531, 11.96], [-3.055, 1.592, 11.991], [-8.992, 1.575, 12.064], [-4.328, 4.587, 12.025], [-6.459, 1.663, 12.078], [-3.005, 0.059, 12.577], [-7.714, 0.641, 12.8], [-6.339, 0.027, 13.804], [-2.768, 0.193, 14.165], [-8.636, 0.314, 14.178], [-5.779, 1.803, 14.34], [-1.092, 1.501, 14.473], [-7.444, 3.872, 14.573], [-2.619, 3.377, 14.635], [-9.072, 2.919, 15.107], [-4.383, 2.979, 15.115], [-5.802, 1.306, 16.224], [-1.231, 1.254, 16.347], [-6.677, 4.0, 16.318], [-1.98, 4.01, 16.345], [-7.378, 0.336, 16.996], [-2.81, 0.319, 17.032], [-0.472, 2.952, 17.031], [-5.086, 3.004, 16.983], [-8.185, 1.982, 17.674], [-3.499, 2.08, 17.627], [-8.973, 4.702, 17.662], [-4.415, 4.764, 17.679], [-5.824, 3.002, 18.779], [-1.197, 3.046, 18.872], [-6.683, 0.313, 18.846], [-2.103, 0.36, 18.843], [-7.327, 2.03, 19.506], [-2.794, 2.125, 19.479], [-0.503, 4.79, 19.466], [-5.078, 4.648, 19.54], [-8.135, 3.802, 20.32], [-3.404, 3.824, 20.214], [-8.917, 1.086, 20.24], [-4.411, 1.12, 20.289]]}}], "notes_on_the_results": {"notes": ["in its cell the two crystals have mixed, so the interface isn't abrupt: the barrier there is that of the mixed layer found, and not of the contact's own crystal and face, and the interface energy includes the heat of that reaction, as far as this thin cell and short search let it go", "the search could add or remove atoms at the chemical potentials given, as if from a reservoir, and the interface energy includes what that gained; had the two crystals been their only source, with pure elements left over, the same cells would give −3.63 J/m², or less if those elements reacted in turn"]}, "run_times": ["structure search with the learned potential PET-MAD, 2 runs (160 to 190 atoms): 766 to 1,191 s each on 16 vCPUs (AMD EPYC).", "r²SCAN relaxation in our DFT code (160 atoms): 547 s on 16 vCPUs (AMD EPYC).", "r²SCAN single point in our DFT code (160 atoms): 514 s on 16 vCPUs (Intel Xeon)."]}